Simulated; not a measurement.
{"formula": "V2Te2O9", "space_group": "P2_1/c", "property": "point defect", "of": {"defect": "V on Te's site", "site": ["Te", "4e", 0.1377, 0.0205, 0.2881]}, "method": {"name": "DD-RSH-CAM supercell at one k-point, with the atoms held where r²SCAN left them after a search in PBEsol, and corrected for its size", "program": "Our DFT code for the hybrid's energies, with VASP 6.6.1 for the search and the defect's orbitals, our DFT code for the band gap and the permittivities, and pydefect 0.10.1 for the correction", "known_error": "This sort of defect wasn't checked systematically, but donors' levels deeper than 0.1 eV were 0.4 eV from measured ones on average, and anion vacancies' 0.2 eV. Those checks against measurement, and any on this hybrid's levels in the notes, took its energies from VASP, and weren't repeated with our DFT code's, which are used here."}, "notes": ["Where V has a partly filled d or f shell, its levels are less sure, since its structures and spins come from semilocal functionals, and a hybrid too can misplace such a shell.", "Only the nearest neighbours are listed, so longer bonds may be left out.", "The remaining notes are on the crystal's structure and ground state.", "In our tests on thirteen oxides of pentavalent V, the gap in r²SCAN was from 13% narrower than the measured one to 30% wider, and more often wider."], "caution": "Some of these results are doubtful; see the notes after them.", "values": {"host_band_gap_eV": 4.29, "stable_charges": [1, 0, -1], "transition_levels": [{"charges": "+1/0", "above_valence_band_eV": 1.56, "below_conduction_band_eV": 2.73}, {"charges": "0/-1", "above_valence_band_eV": 1.9, "below_conduction_band_eV": 2.39}]}, "structure": {"cell": {"a": 7.23, "b": 9.583, "c": 10.112, "beta": 93.96}, "sites": [["V", "4e", -0.0012, 0.249, 0.0397], ["V", "4e", 0.2915, 0.537, 0.2645], ["Te", "4e", 0.1377, 0.0205, 0.2881], ["Te", "4e", 0.4565, 0.2207, 0.5623], ["O", "4e", 0.0727, 0.6378, 0.57], ["O", "4e", 0.0611, 0.6394, 0.3058], ["O", "4e", 0.0951, 0.0601, 0.6739], ["O", "4e", 0.1695, 0.1512, 0.4292], ["O", "4e", 0.1906, 0.6417, 0.9498], ["O", "4e", 0.2435, 0.1963, 0.125], ["O", "4e", 0.3472, 0.0422, 0.8983], ["O", "4e", 0.4081, 0.7024, 0.2802], ["O", "4e", 0.4452, 0.0418, 0.6433]], "relaxed_in": "r²SCAN", "starting_structure": "a measured one from the Crystallography Open Database"}, "ground_state": {"method": "r²SCAN", "program": "our DFT code", "energy_above_hull_meV_per_atom": 0, "magnetic_order": "none"}, "notes_on_the_results": {"notes": ["Charges from +1 to −1 were calculated, in a supercell of 104 atoms whose images lie 12.0 Å apart. There, at one mean-value k-point, away from Γ, VASP relaxed 14 defect structures with PBEsol, and then, with r²SCAN, the best at each charge that the defect held. A relaxation stops, often at its first step in the second functional, once it is predicted to gain under 4 meV more in the first or 8 meV in the second, and that gain is counted. One that runs out of steps may have up to 50 meV left. The size correction (after Kumagai and Oba) uses a static permittivity of 14 to 22 by axis. Of two sites it is on the one that is lowest at a charge of +1, by 0.22 eV in PBEsol. Its other charges were started only there, and on another site its levels may differ.", "VASP then ran DD-RSH-CAM on three of the defect's structures and on the perfect cell, with the atoms held. Those are the states that were stable in r²SCAN or might become so, with any other spin that lay lowest in PBEsol but that neither of the two could hold, and the hybrid hasn't tested any other charge. The valence-band top is the perfect cell's highest level, moved by r²SCAN's step from its k-point to the true top, and the gap of 4.3 eV is DD-RSH-CAM's by our DFT code. These values leave out spin–orbit coupling, which hardly changes the ground state's gap. DD-RSH-CAM's share of exact exchange falls from 100% at short range to 20% at long range, which is the inverse of the crystal's electronic permittivity, and is half way between at 0.4 Å. Where a band edge is made of d levels whose shell isn't full, DD-RSH-CAM's gap can be far too wide: by 1 to 3 eV in the monoxides from MnO to NiO (Liu et al., 2020, J. Phys.: Condens. Matter 32, 015502). In our tests it is 0.7 eV too wide in TiO₂, whose shell is empty, and in LiCoO₂, whose cobalt has no moment, it is 6.5 eV where HSE06 gives 4.2. Our DFT code then ran each of VASP's DD-RSH-CAM supercells again, with its own PAW files, starting from VASP's spins, and sought no other spin. The hybrid's energies and forces, the potentials for its size corrections and the perfect cell's levels are all our DFT code's. VASP's runs give only the shapes and heights of the defect's orbitals, which decide whether a state counts, and the atoms' shares of the spin.", "As the Fermi level rises through the gap, the defect's charge goes from +1 to 0, then −1. (+1/0) lies 1.56 eV above the valence-band top and 2.73 eV below the conduction-band bottom. (0/−1) lies 1.90 eV above the valence-band top and 2.39 eV below the conduction-band bottom.", "At a charge of +1, it has 5 O at 1.68 to 1.98 Å, where Te had 4 O at 1.90 to 2.27 Å, and lies 0.4 Å off the site, and 2 O atoms have moved 1.2 Å towards the defect's site. At a charge of 0, with one unpaired electron and 77% of the atoms' spin on one V, it has 4 O at 1.71 to 1.91 Å, where Te had 4 O at 1.90 to 2.27 Å, and lies 0.4 Å off the site, and 2 O atoms have moved 0.8 Å towards the defect's site. At a charge of −1, with two unpaired electrons and 79% of the atoms' spin on two V, it has 4 O at 1.68 to 2.01 Å, where Te had 4 O at 1.90 to 2.27 Å, and lies 0.4 Å off the site, and 2 O atoms have moved 0.7 Å towards the defect's site.", "At a charge of +1, DD-RSH-CAM leaves a force of 2.0 eV/Å, net of any in the perfect cell, on an atom, so that state might gain up to some tenths of an eV by relaxing.", "In r²SCAN another spin lay about as low at a charge of −1. The hybrid may not have been run with that spin, so such a charge may be more stable than it seems here.", "In the study in r²SCAN, the last electron at a charge of −1 is bound hardly more deeply, if at all, than one that traps itself in the perfect crystal, which gains 0.60 eV with its self-interaction avoided. So it may belong or pass to the host, and that charge may not be stable."]}, "run_times": {"this_property": ["Our DFT code, r²SCAN DFPT permittivity and Born charges with their ground state (52 atoms, 24 k-points, further k-points of its own for the field's response): 52 s on 16 vCPUs (AMD EPYC).", "Our DFT code, RPA@r²SCAN dielectric matrix at one q-point with its ground state (52 atoms, 2 k-points, 2,915 empty bands, 100 eV screening cutoff): 3.8 min on 16 vCPUs (AMD EPYC).", "Our DFT code, DD-RSH-CAM single point (52 atoms, 16 k-points): 6.9 min on 32 vCPUs (AMD EPYC).", "Our DFT code, DD-RSH-CAM's screened stand-in single point with band energies (52 atoms, 16 k-points, bands at 3 k-points): 7.7 min on 32 vCPUs (AMD EPYC).", "Our DFT code, r²SCAN single point (52 atoms, 16 k-points): 13 s on 16 vCPUs (AMD EPYC).", "Our DFT code, HSE06 single point with band energies (52 atoms, 16 k-points, bands at 3 k-points): 6.9 min on 32 vCPUs (AMD EPYC).", "Our DFT code, r²SCAN single point with band energies (52 atoms, 36 k-points, bands at 4 k-points): 22 s on 16 vCPUs (AMD EPYC).", "Our DFT code, r²SCAN DFPT Γ-point phonons, permittivity and Born charges with their ground state (52 atoms, 24 k-points, further k-points of its own for the field's response): 5.8 min on 16 vCPUs (AMD EPYC).", "pydefect, finite-size charge corrections, 17 runs: 2 to 3 s each on 4 vCPUs, summing to 35 s.", "Our DFT code, DD-RSH-CAM single point of a supercell, 4 runs (104 atoms, 1 k-point): from 6.7 min to 30 min (spin-polarised) on 4 vCPUs (Intel Xeon), summing to 64 min.", "Its runs, timed or not, include those on the perfect crystal, and the semilocal search for the defect's structures."]}}